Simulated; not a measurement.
{"formula": "Ba2RhC2", "space_group": "P-3m1", "property": "plasma frequency and Fermi velocity", "method": {"name": "r²SCAN", "program": "The DFT code and BoltzTraP2 26.3.1", "known_error": "In our tests on 28 metals, its plasma frequencies missed the measured ones by 13% in the median and were mostly too high, most of all in the magnets Fe and FeSn, at 1.7 and 2.6 times the measured."}, "notes": ["BoltzTraP2 interpolated the bands from 231 irreducible k-points. The sums over the Fermi surface are at 300 K, without spin–orbit coupling. The plasma frequency is Drude's, unscreened. All electrons are taken to have one mean free path λ, which isn't calculated. Correlations that make electrons heavier are left out."], "structure": {"cell": {"a": 5.058, "c": 5.321}, "sites": [["Ba", "2d", "1/3", "2/3", 0.2706], ["Rh", "1a", 0, 0, 0], ["C", "2c", 0, 0, 0.378]], "relaxed_in": "r²SCAN", "starting_structure": "a calculated one, made by putting other elements into a structure from the Materials Project or the Crystallography Open Database and relaxing it with the learned potential PET-OMat"}, "values": {"plasma_frequency_eV": 3.22, "rms_fermi_velocity_1e5_m_per_s": 3.29, "resistivity_times_mean_free_path_1e-16_ohm_m2": 18.0, "lowest_plasma_frequency_eV": 2.28, "highest_plasma_frequency_eV": 4.55, "resistivity_times_mean_free_path_along_best_axis_1e-16_ohm_m2": 10.3, "resistivity_times_mean_free_path_along_worst_axis_1e-16_ohm_m2": 28.8}, "ground_state": {"method": "r²SCAN", "program": "dft", "energy_above_hull_meV_per_atom": 0, "magnetic_order": "none"}, "notes_on_the_results": {"notes": ["The plasma frequency is 2.28 eV in the ab plane and 4.55 along c, with a root mean square of 3.22. On their own k-mesh, these sums have 0.87 states per eV and atom at the Fermi level.", "The resistivity times λ is 28.8 × 10⁻¹⁶ Ω m² in the ab plane and 10.3 along c, with a harmonic mean of 18.0."]}, "run_times": {"this_property": ["r²SCAN single point with band energies, 3 runs (5 atoms, 486 k-points): from 12 s (bands at 88 k-points) to 26 s (bands at 320 k-points) on 4 vCPUs (AMD EPYC), summing to 56 s.", "BoltzTraP2, band interpolation and Boltzmann transport, 2 runs (5 atoms, 2 bands): 3 s (88 irreducible k-points) and 3 s (231 irreducible k-points) on 4 vCPUs (AMD EPYC).", "Together these used 4.1 vCPU-minutes."]}}